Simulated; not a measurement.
{"formula": "RbTl3I4", "space_group": "Cmmm", "property": "refractive index and optical absorption", "method": {"name": "r²SCAN with spin–orbit coupling, by independent particles, with the shift that would give HSE06's gap without the coupling, and without excitons, local fields or phonons", "program": "dft", "known_error": "In our tests it missed 15 measured gaps of compounds of Tl, Pb or Bi by 0.4 eV on average, mostly too low, and eight refractive indices were 4% too high."}, "notes": ["Each transition is smeared by 0.1 eV, which limits how well an onset is placed.", "In our tests on five halides of Tl or Pb, HSE06's gap with the coupling was 0.4 to 1.0 eV narrower than the measured one.", "The remaining notes are on the crystal's structure and ground state.", "Without spin–orbit coupling, the gap in r²SCAN+rVV10 of a halide of Tl or Pb is typically about 10% too narrow.", "With spin–orbit coupling a gap in r²SCAN+rVV10 is usually too narrow, so it needn't be nearer the real one than the gap without."], "values": {"refractive_index_at_long_wavelengths": 2.24, "electronic_permittivity": 5.03, "refractive_index_at_589_nm": 2.44, "refractive_index_at_589_nm_by_polarisation": {"along a": 2.44, "along b": 2.44, "along c": 2.45}, "birefringence_at_long_wavelengths": 0.006, "birefringence_at_589_nm": 0.009, "abbe_number": null, "onset_of_direct_absorption_at_1_per_μm_eV": 2.51, "onset_above_band_gap_eV": 0.08, "onset_of_direct_absorption_at_10_per_μm_eV": 3.2, "direct_absorption_at_589_nm_per_μm": 0, "efficiency_of_an_ideal_solar_cell_0.5_μm_thick_by_direct_absorption_percent": 11.9}, "structure": {"cell": {"a": 9.972, "b": 14.081, "c": 4.973}, "sites": [["Rb", "2a", 0, 0, 0], ["Tl", "2b", 0.5, 0, 0], ["Tl", "4f", 0.25, 0.25, 0.5], ["I", "4h", 0.2572, 0, 0.5], ["I", "4i", 0, 0.2534, 0]], "relaxed_in": "r²SCAN+rVV10", "starting_structure": "a calculated one from the Alexandria database"}, "ground_state": {"method": "r²SCAN+rVV10", "program": "dft", "energy_above_hull_meV_per_atom": 21, "magnetic_order": "none"}, "notes_on_the_results": {"notes": ["Every transition is moved up by 0.27 eV, which without the coupling would make the least direct gap 2.93 eV, as in HSE06. The coupling narrows r²SCAN's least direct gap by 0.50 eV, to 2.16 eV, which the shift makes 2.44 eV. It narrows r²SCAN's band gap by 0.49 eV, and the same change turns the 2.93 eV in HSE06 into 2.43 eV.", "The polarisations' onsets lie close together: their spread, from where one reaches 1 per μm to where all do, is 0.01 eV.", "Up to 9 eV, the mean ε₂, smoothed by 0.1 eV, has a peak of 8.2 at 4.3 eV.", "The mean index rises by 0.2412 from 656 to 486 nm, for an Abbe number of 6.0, which doesn't count, since the crystal absorbs at or near those wavelengths.", "Sunlight (AM1.5G) offers 7.1 mA/cm² above the band gap of 2.43 eV, of which a film 500 nm thick on a mirror, with no reflection at its front, absorbs 6.1. With only the radiative loss of a perfect absorber with that gap, a film's efficiency would be 11.9%.", "Without the coupling, by the same functional and shift, absorption would reach 1 per μm at 3.08 eV, which is 0.15 eV above its band gap of 2.93 eV; the spread between polarisations would be 0.20 eV; the index at 589 nm would be 2.32; the Abbe number would be 10.9; a film's efficiency would be 3.9%."]}, "run_times": {"this_property": ["r²SCAN single point, 2 runs (8 atoms): 4 s (32 k-points) and 16 s (120 k-points) on 4 vCPUs.", "r²SCAN single point with band energies, 2 runs (8 atoms, 32 k-points): 9 s (bands at 8 k-points) and 20 s (bands at 45 k-points) on 4 vCPUs (Intel Xeon).", "HSE06 single point with band energies (8 atoms, 45 k-points, bands at 4 k-points): 28 s on 16 vCPUs (Intel Xeon).", "r²SCAN+SOC single point with band energies (8 atoms, 32 k-points, with a search for the band edges over many further k-points): 16 s on 16 vCPUs (Intel Xeon).", "r²SCAN+SOC single point with independent-particle optics (8 atoms, 54 k-points, 1,458-point k-mesh for the optics, 232 bands): 5.2 min on 16 vCPUs (Intel Xeon).", "r²SCAN single point with independent-particle optics (8 atoms, 54 k-points, 1,458-point k-mesh for the optics, 116 bands): 23 s on 16 vCPUs (AMD EPYC).", "r²SCAN single point with independent-particle optics (8 atoms, 54 k-points, 116 bands, k·p interpolation between the k-points): 28 s on 4 vCPUs (AMD EPYC).", "Together these used 1.8 vCPU-hours."]}}